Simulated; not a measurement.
{"formula": "HoNi4P2", "space_group": "P4_2/mnm", "property": "orbital make-up of the electronic states", "method": {"name": "r²SCAN, with Löwdin's projections of the states", "program": "our DFT code", "known_error": "In our tests on 61 crystals, our DFT code and VASP agreed within 0.05 eV on a centre and 1 point on a share nine times in ten, but another choice of orbitals often changes a share by 10 to 60% of itself, and typically moves a centre by 0.1 eV, or by 0.3 for an early metal's d and 0.7 for a metal's p."}, "notes": ["Our DFT code projects the states on free atoms' orbitals, made orthogonal by Löwdin's method, and our own script averages over energy, so counts and shares are approximate.", "A shell's centre is the mean energy of the middle 80% of its filled states, over all its element's atoms, and its marks are the means around their 10% and 90% points. Its count includes its share of the bonds, so a formally empty shell has one too.", "Energies are from the Fermi level, and states are counted down to −12 eV, or −17 for Ho 5d and P 3p. A shell may have gaps between its marks, so its centre is a mean and needn't be a level. Weight in a distant band can pull a mark far out, and the centre too.", "Densities of states are of both spins, and are converged to about 5%, except beside narrow peaks and in dips. Those at the Fermi level are averaged over about 0.1 eV, so beside a steep edge they take in its tail.", "The rest of the states lies in shells that aren't named, such as most elements' outer s, or in no orbital, as between the atoms. Most metals' empty p shells aren't projected on, so their neighbours' counts and shares take in part of that weight.", "The d shell of Ho is wide enough to take in part of the neighbours' states, so its weight in the filled states and at the Fermi level can be too high.", "The remaining notes are on the crystal's structure and ground state.", "Ho is calculated as trivalent, with its 4f electrons held in the core, so their moment and levels are left out. Its PAW file is pslibrary's, regenerated with an added f projector that was set by agreement with VASP."], "values": {"filled_shells": {"Ho 5d": {"electrons_per_atom": 2.5, "centre_eV": null, "lower_mark_eV": null, "upper_mark_eV": -0.7}, "Ni 3d": {"electrons_per_atom": 8.8, "centre_eV": -2.19, "lower_mark_eV": -4.2, "upper_mark_eV": -0.8}, "P 3p": {"electrons_per_atom": 3.8, "centre_eV": -5.07, "lower_mark_eV": -7.0, "upper_mark_eV": -1.6}}, "states_at_the_fermi_level_per_eV_per_atom": 0.7, "mean_states_per_eV_per_atom_in_ranges_from_the_fermi_level": {"−1.5 to 0 eV": 1.17, "−0.3 to 0 eV": 0.69, "0 to 0.3 eV": 0.7, "0 to 1.5 eV": 0.4}, "shares_at_the_fermi_level_percent": {"Ni 3d": 69, "P 3p": 16, "Ho 5d": 10, "the rest": 5}, "states_at_the_fermi_level_per_eV_per_atom_of_its_element": {"Ho 5d": 0.51, "Ni 3d": 0.84, "P 3p": 0.38}}, "structure": {"cell": {"a": 7.04, "c": 3.561}, "sites": [["Ho", "2a", 0, 0, 0], ["Ni", "8i", 0.164, 0.5838, 0], ["P", "4f", 0.2794, 0.2794, 0]], "relaxed_in": "r²SCAN", "starting_structure": "a calculated one from the Materials Project"}, "ground_state": {"method": "r²SCAN", "program": "our DFT code", "energy_above_hull_meV_per_atom": 3, "magnetic_order_without_4f_moments": "none"}, "notes_on_the_results": {"notes": ["Part of Ho 5d lies far down, among the s bands, which pull its lower mark down to −10.2 eV, and can pull its centre too, which comes out at −3.75 eV, so neither is given as a value.", "Within 1.5 eV of the Fermi level the density of states, per eV and atom and averaged over about 0.1 eV, is highest (1.93) at −1.15 eV. Within 1.5 eV of the Fermi level it is lowest (0.18) at +0.75 eV."]}, "run_times": {"this_property": ["Our DFT code, r²SCAN single point with density of states (14 atoms, 250 k-points, 1,800-point k-mesh for the density of states): 67 s on 16 vCPUs (Intel Xeon)."]}}